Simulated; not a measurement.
{"formula": "NH4CuPO4·H2O", "space_group": "P2_1/c", "property": "relaxed structure and formation energy", "method": {"name": "r²SCAN+rVV10", "program": "dft", "known_error": "On layered crystals in our tests, it missed measured formation enthalpies by 0.08 eV per atom and volumes by 1.9% on average. Its competing phases and elements may have used one too. Put on one zero, their energies agreed within 0.13 meV per atom in nine of ten, but about one magnetic run in fifty ended in another state."}, "notes": ["A learned potential took the relaxation's first steps, and DFT finished it. No distortion of lower symmetry was looked for, except any that an order of spins or orbitals brings, so the crystal may be unstable against one.", "The hull is built from a list of measured and predicted phases of these elements, in the same method. Most of those were relaxed by a learned potential and then loosely by DFT, which in a few left the potential's cell as it was.", "In our tests the cohesive energies of 22 transition metals missed by 0.4 eV per atom on average, and a compound carries its elements' errors in proportion.", "The formation energy leaves out zero-point energy, which matters with so much hydrogen, and in our tests those of compounds rich in N–H bonds lay 0.06 to 0.19 eV per atom below their measured enthalpies.", "A label such as H1 counts that element's sites, in the structure's order.", "r²SCAN binds monovalent Cu in oxides too weakly against divalent Cu and the metal, by about 0.1 eV for each Cu atom in our test against measurement. So it makes Cu₂O unstable against CuO and Cu, though the real one is stable.", "Without a U, the gap in r²SCAN+rVV10 of a compound with moments on an open d shell can be several times too narrow.", "r²SCAN+rVV10 can choose the wrong magnetic order, or give one to a crystal that really has none."], "caution": "Some of these results are doubtful; see the notes after them.", "values": {"formation_energy_eV_per_atom": -1.236, "energy_above_hull_meV_per_atom": 0, "cohesive_energy_eV_per_atom": 4.15, "band_gap_eV": 1.84, "gap_is_direct": false, "least_direct_gap_eV": 1.89, "density_g_per_cm3": 2.76, "volume_Å3_per_atom": 8.38, "magnetic_order": "ferrimagnetic", "kind_of_order_is_decided_in_this_method": false, "net_moment_μB_per_formula_unit": 0.5, "dimensions_of_bonding": 2, "is_polar": false, "nearest_neighbours_Å": {"H–O": 0.99, "N–H": 1.03, "P–O": 1.53, "Cu–O": 1.92}, "neighbours": {"N": "4 H (1 at 1.03 and 3 at 1.04 Å)", "H1 and H3": "1 N at 1.04 Å, facing 1 O at 1.72 to 1.75 Å (N–H···O 172 to 178°)", "H2 and H4": "1 N at 1.03 to 1.04 Å, facing 1 O at 1.77 to 1.94 Å (N–H···O 159 to 169°)", "H5 and H6": "1 O at 0.99 to 1.00 Å, facing 1 O at 1.61 to 1.72 Å (O–H···O 170 to 172°)", "Cu": "5 O (4 at 1.92 to 2.02 and 1 at 2.39 Å)", "P": "4 O (1 at 1.53, 2 at 1.54 and 1 at 1.56 Å)", "O1": "1 P at 1.53 Å", "O2": "2 H at 0.99 and 1.00 Å (105° apart) and 1 Cu at 2.02 Å", "O3 and O4": "1 P at 1.54 to 1.56 Å and 1 Cu at 1.92 to 1.95 Å (P–O–Cu 120 to 132°)", "O5": "1 P at 1.54 Å and 2 Cu at 1.94 and 2.39 Å"}, "shortest_distances_of_other_pairs_Å": {"Cu–Cu": 3.07}, "lowest_mixture_of_other_formulas": [{"formula": "NH4H2PO4", "space_group": "Fdd2", "share_of_atoms": 0.629, "formation_energy_eV_per_atom": -1.296, "structure_is_from": "the Materials Project"}, {"formula": "Cu9O2(PO4)4(OH)2", "space_group": "P-1", "share_of_atoms": 0.167, "formation_energy_eV_per_atom": -1.509, "structure_is_from": "the Materials Project"}, {"formula": "H2O", "space_group": "R-3", "share_of_atoms": 0.157, "formation_energy_eV_per_atom": -1.067, "structure_is_from": "the Materials Project"}, {"formula": "Cu", "share_of_atoms": 0.029}, {"formula": "N2", "space_group": "P4_2/mnm", "share_of_atoms": 0.019, "formation_energy_eV_per_atom": -0.047, "structure_is_from": "the Materials Project"}], "energy_above_that_mixture_meV_per_atom": -1}, "measured": ["Measured on CuPH6NO5 (Pmn21): volume 8.38 Å³/atom (diffraction)."], "structure": {"cell": {"a": 8.582, "b": 7.471, "c": 7.341, "beta": 94.84}, "sites": [["N", "4e", 0.0303, 0.2291, 0.0303], ["H", "4e", 0.0305, 0.6788, 0.8962], ["H", "4e", 0.0428, 0.6755, 0.5754], ["H", "4e", 0.0715, 0.1263, 0.1174], ["H", "4e", 0.1257, 0.2121, 0.4793], ["H", "4e", 0.2931, 0.0648, 0.6821], ["H", "4e", 0.2912, 0.564, 0.3515], ["Cu", "4e", 0.4609, 0.1902, 0.9305], ["P", "4e", 0.3109, 0.5471, 0.8311], ["O", "4e", 0.1385, 0.551, 0.7578], ["O", "4e", 0.2712, 0.0618, 0.8134], ["O", "4e", 0.3324, 0.1063, 0.4755], ["O", "4e", 0.351, 0.7269, 0.928], ["O", "4e", 0.4184, 0.5053, 0.6789]], "relaxed_in": "r²SCAN+rVV10", "before_relaxation": {"source": "a calculated one from the Materials Project", "space_group": "P2_1/c", "cell": {"a": 8.695, "b": 7.619, "c": 7.445, "beta": 94.81}, "sites": [["N", "4e", 0.0247, 0.2268, 0.0291], ["H", "4e", 0.0355, 0.6841, 0.8944], ["H", "4e", 0.0502, 0.6751, 0.5757], ["H", "4e", 0.0679, 0.1244, 0.1123], ["H", "4e", 0.1176, 0.2128, 0.4766], ["H", "4e", 0.2942, 0.0673, 0.679], ["H", "4e", 0.2948, 0.5537, 0.3533], ["Cu", "4e", 0.4633, 0.1963, 0.9299], ["P", "4e", 0.3099, 0.5497, 0.8261], ["O", "4e", 0.1371, 0.5539, 0.7557], ["O", "4e", 0.2748, 0.069, 0.8109], ["O", "4e", 0.3316, 0.1014, 0.4703], ["O", "4e", 0.3513, 0.7287, 0.9188], ["O", "4e", 0.414, 0.5094, 0.6719]]}}, "notes_on_the_results": {"notes": ["The lowest orders that were compared lie within 1 meV per magnetic atom of each other, so in this method the crystal would order only below about 10 K, if at all, unless other pairs of spins couple more strongly.", "The strongest bonds, judged by their lengths, form layers and separate NH₄ groups, and the shortest contact between those is H–O at 1.72 Å. Between atoms other than H it is N–O at 2.76 Å.", "The formation energy is relative to N₂ molecules, H₂ molecules, fcc Cu, black P (measured enthalpies usually start from red P or else from white P, which lies higher) and O₂ molecules.", "Another structure of this formula, a measured one (COD 1537458) in space group Pmn2_1, lies 19 meV per atom above the crystal.", "The relaxed crystal is itself among the listed phases, one from the Materials Project, and the Materials Project or the COD lists a sample in its space group.", "The magnetic order is undecided, since the lowest states are too close to rank with confidence.", "The band gap runs from the top of the valence bands at the zone-boundary point k = (0, 0, 0.5) in the majority spin to the bottom of the conduction bands at a point near k = (0.39, 0.26, 0.34) in the other. The least direct gap within one spin lies at a point near k = (0.32, 0.14, −0.5). Here k is in the reciprocal axes of the conventional cell."]}, "run_times": {"relaxation_and_ground_state": ["The learned potential PET-MAD, first guess at the structure, which DFT may not use (56 atoms): 24 s on 4 vCPUs (AMD EPYC).", "r²SCAN+rVV10 single point, 19 runs: from 8 s (56 atoms, 18 k-points, light settings) to 21 s (112 atoms, 9 k-points, spin-polarised, light settings) on 16 vCPUs (AMD EPYC), summing to 4.9 min.", "r²SCAN+rVV10 relaxation, 5 runs (spin-polarised): from 38 s (56 atoms, 3×3×3 k-mesh, 9 steps) to 2.0 min (112 atoms, 45 k-points, 2 steps) on 16 vCPUs (AMD EPYC), summing to 5.7 min.", "r²SCAN+rVV10 single point with band energies, 2 runs (56 atoms, 90 k-points, spin-polarised): 2.4 min (bands at 61 k-points) and 3.6 min (bands at 110 k-points) on 16 vCPUs (AMD EPYC).", "Together these used 4.4 vCPU-hours."]}}